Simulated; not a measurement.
{"formula": "C9H12N2O7S", "space_group": "P-1", "property": "effective masses", "method": {"name": "r²SCAN+rVV10 without spin–orbit coupling or phonons, as the bare bands' conductivity masses, averaged over each edge's carriers at 300 K", "program": "The DFT code and BoltzTraP2 26.3.1"}, "notes": ["A carrier's mass is the harmonic mean over directions.", "The distance to the next band is the least at one k-point, among the states within 0.1 eV of the edge.", "A density-of-states mass gives the effective density of states at 300 K, and can lie under the conductivity mass where a band isn't parabolic.", "Values are capped at 50 mₑ. A heavier mass is only rough, and the interpolation's noise can make it far too light.", "Coordinates of k are in the reciprocal axes of the conventional cell.", "The remaining notes are on the crystal's structure and ground state.", "In a crystal of molecules, the gap in r²SCAN+rVV10 was typically 35 to 45% narrower than by G₀W₀ in our tests."], "structure": {"cell": {"a": 7.983, "b": 8.431, "c": 9.442, "alpha": 66.08, "beta": 83.91, "gamma": 78.08}, "sites": [["C", "2i", -0.0075, 0.2436, 0.0911], ["C", "2i", 0.0439, 0.8898, 0.7714], ["C", "2i", 0.0924, 0.7214, 0.0437], ["C", "2i", 0.1632, 0.9928, 0.7671], ["C", "2i", 0.2066, 0.8299, 0.0409], ["C", "2i", 0.2397, 0.9661, 0.9014], ["C", "2i", 0.2942, 0.7934, 0.1826], ["C", "2i", 0.3533, 0.6456, 0.6228], ["C", "2i", 0.4206, 0.5861, 0.7833], ["H", "2i", 0.0213, 0.0859, 0.3328], ["H", "2i", 0.0838, 0.325, 0.0854], ["H", "2i", 0.135, 0.579, 0.2545], ["H", "2i", 0.1277, 0.6153, 0.5479], ["H", "2i", 0.1557, 0.5146, 0.7383], ["H", "2i", 0.2692, 0.4282, 0.6233], ["H", "2i", 0.3036, 0.7871, 0.5744], ["H", "2i", 0.3285, 0.0474, 0.9006], ["H", "2i", 0.4145, 0.3695, 0.095], ["H", "2i", 0.416, 0.2361, 0.2963], ["H", "2i", 0.4561, 0.62, 0.5456], ["H", "2i", 0.456, 0.8695, 0.2644], ["O", "2i", 0.0617, 0.5848, 0.173], ["O", "2i", 0.0709, 0.2992, 0.5433], ["O", "2i", 0.264, 0.072, 0.4783], ["O", "2i", 0.2847, 0.6611, 0.3025], ["O", "2i", 0.3641, 0.217, 0.6225], ["O", "2i", 0.3632, 0.466, 0.8922], ["O", "2i", 0.3849, 0.9124, 0.1719], ["N", "2i", 0.2178, 0.5468, 0.6323], ["N", "2i", 0.4609, 0.3315, 0.2032], ["S", "2i", 0.2181, 0.1553, 0.5889]], "relaxed_in": "r²SCAN+rVV10", "starting_structure": "a measured one from the Crystallography Open Database"}, "values": {"electron_mass_mₑ": 41, "electron_masses_by_direction_mₑ": {"at 5° from the normal to the bc plane": 22, "at 6° from c": 48, "at 12° from the normal to the ac plane": "over 50"}, "electron_density_of_states_mass_mₑ": 12, "effective_density_of_conduction_states_at_300_K_per_cm3": 1.1e+21, "conduction_bottom_at": "zone-boundary point k = (0, 0.5, 0.5)", "distance_to_the_next_conduction_band_eV": 0.28, "hole_mass_mₑ": 13, "hole_masses_by_direction_mₑ": {"at 3° from [1−10]": 4.8, "at 7° from [110]": "over 50", "at 2° from the normal to the ab plane": "over 50"}, "hole_density_of_states_mass_mₑ": 12, "effective_density_of_valence_states_at_300_K_per_cm3": 9.8e+20, "valence_top_at": "zone-boundary point k = (0.5, 0, 0)", "distance_to_the_next_valence_band_eV": 0.15}, "ground_state": {"method": "r²SCAN+rVV10", "program": "dft", "energy_above_hull_meV_per_atom": 153, "magnetic_order": "none"}, "notes_on_the_results": {"notes": ["Electrons, whose edge lies at the zone-boundary point k = (0, 0.5, 0.5): 22.5 mₑ at 5° from the normal to the bc plane, 47.8 at 6° from c and 130 at 12° from the normal to the ac plane, with a harmonic mean of 41.1. Their density-of-states mass, with all bands and valleys, is 12.4 mₑ. At the edge's own wavevector, the next band lies 0.39 eV higher. Among the states within 0.1 eV of the edge, that vertical distance falls to about 0.28 eV.", "Holes, whose edge lies at the zone-boundary point k = (0.5, 0, 0): 4.83 mₑ at 3° from [1−10], 54 at 7° from [110] and 210 at 2° from the normal to the ab plane, with a harmonic mean of 13.0. Their density-of-states mass, with all bands and valleys, is 11.5 mₑ. At the edge's own wavevector, the next band lies 0.38 eV lower. Among the states within 0.1 eV of the edge, that vertical distance falls to about 0.15 eV.", "The remaining notes are on the crystal's structure and ground state.", "Its volume ends 6% smaller than in the measured structure from which it began. The calculation leaves out thermal and zero-point expansion."], "on_the_method": {"known_error": "We have no test on crystals of molecules or on bands as narrow as its electrons' and holes', whose masses depend strongly on the functional, and whose real carriers often hop as small polarons."}}, "run_times": {"this_property": ["r²SCAN+rVV10 single point with band energies, 4 runs (62 atoms, 3×3×3 k-mesh): from 19 s (bands at 61 k-points) to 64 s (bands at 320 k-points) on 16 vCPUs (AMD EPYC), summing to 2.8 min.", "BoltzTraP2, band interpolation and Boltzmann transport (62 atoms, 4 bands, 324 irreducible k-points): 2 s on 4 vCPUs (Intel Xeon).", "Together these used 45 vCPU-minutes."]}}